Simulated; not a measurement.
{"title": "Diffusion of Ru through RhAl, by Al vacancies", "series": ["Guests in RhAl, on the Al site", "Ru in intermetallic compounds, on a host atom's site"], "method": "Plane-wave PAW DFT in our DFT code, in a neutral periodic cell of the ideal crystal, of fixed size, at 0 K, with no zero-point energy or spin–orbit coupling. The learned potential PET-OMat-S 1.0 proposed starting structures, and gives none of the values. r²SCAN relaxed them with quicker settings: a 2×2×2 k-mesh, a smearing of 0.2 eV, coarser grids, larger cores for a host's late metals, and plane waves that fade out around 390 eV. r²SCAN's energies are single points at those structures, on a 8×8×8 mesh (interpolated from a coarser one) with that cutoff at 450 eV and a search for lower electronic and magnetic states, and are extrapolated from a smearing of 0.1 eV to none. PBEsol, RPBE and optB86b-vdW gave single points on the coarse mesh, with spin only where r²SCAN has moments and with those structures stretched to each one's own lattice, and take r²SCAN's correction for the mesh.", "search": "The potential found 13 forms and tried 87 paths between them. r²SCAN then made 13 relaxations, screened the saddles that could matter by single points, and made 5 climbing-image elastic bands, from bent starts. No saddle's vibrations were calculated. The search allows one vacancy, within 5.4 Å of the guest, and at most one host atom on a wrong site, so it leaves out clusters of vacancies. This is diffusion through the perfect lattice, while in a real film grain boundaries are often much faster.", "definitions": "The migration barrier is the highest saddle of the lowest path found on which the guest can travel without end, over the defect's lowest form. The pair has to travel as a whole, so the vacancy must also get round the guest, or leave it and come back. A binding energy is positive where the two attract. The activation energies are the highest saddle over the lone guest on its site, with and without the cost of making the vacancy, and hold at low temperature while few guests are paired. But where a vacancy costs less than the binding energy, most guests on these sites are paired in equilibrium, so the one with equilibrium vacancies counts from the pair, and equals the migration barrier. Clusters aren't allowed for. A guest that prefers another sort of site has to pay that difference too. A removed host atom goes to a reservoir at either of two limits. Each is where the host meets that pure element (face-centred cubic Rh; face-centred cubic Al) or, if that comes first, where the other element's vacancies cost nothing. Each method has its own limits, which are named as in r²SCAN. These are outer bounds, which ignore antisites, the host's other compounds and any that the guest would form. A relaxation volume is by how much the defect would swell a free crystal, and directions are on the conventional cell's three axes.", "known_errors": "Against measurements, the main method's activation energies with equilibrium vacancies, taken at a pure element's chemical potential or midway between the two and not at these records' narrower limits, were 51% off on average (2.25 eV, and at worst 101% too high, for Mo in MoSi₂) for 10 cases in TiC, ZrC, NbC, NiAl, MoSi₂, TiSi₂, CoSi₂ and TiN, and 9 were too high. That misses our mark for the values. The other functionals erred alike. The cell's size and the search's limits explain a part. The rest, which wasn't tested, is probably that real samples are off stoichiometry, and diffuse by clusters of defects or along boundaries. So diffusion in a real film may be many decades faster. The barrier wasn't checked apart from the other terms. In tests, a final mesh 1.6 times as dense moved 9 barriers by 0.01 eV on average (0.4% of their size, and 0.03 eV at most), and 21 vacancies' formation energies by 0.03 eV on average (1.4% of their size, and 0.13 eV at most). Cells of twice the size moved 14 barriers by 0.09 eV on average (3.0% of their size, and 0.39 eV at most), and 12 vacancies' formation energies by 0.07 eV on average (2.3% of their size, and 0.29 eV at most). VASP in our DFT code's place moved 7 barriers by 0.01 eV on average (0.3% of their size, and 0.02 eV at most), and 4 vacancies' formation energies by 0.01 eV on average (0.3% of their size, and 0.02 eV at most). The search can miss a lower path or form. Of 53 routes that a test searched again, twice as hard and with other potentials, 4 ended with a saddle or a resting form over 0.1 eV lower, and 2 with one that much higher, by up to 23% of the barrier. Binding energies are less sure in proportion. The denser mesh moved 7 of them by 0.03 eV on average (9% of their size, and 0.06 eV at most), and the larger cells moved 10 by 0.04 eV (10%, and 0.14 eV at most).", "doubts": ["Some of these results are doubtful; see the notes after them."], "host": {"name": "RhAl", "structure": "CsCl type", "space_group": "Pm-3m (221)", "r²SCAN lattice constants, Å": [2.979, 2.979, 2.979], "r²SCAN bulk modulus, GPa": 213, "supercell": "108 sites, at least 12.64 Å from their images", "formation energy, eV per atom": {"r²SCAN": -1.16, "PBEsol": -1.09, "RPBE": -1.06, "optB86b-vdW": -1.07}, "r²SCAN mean Bader charges, e": {"Rh": -2.15, "Al": 2.15}, "r²SCAN chemical potentials, in eV from the pure elements'": {"Rh-rich (where Al vacancies cost nothing)": {"Rh": -0.2, "Al": -2.13}, "Al-rich (where Rh vacancies cost nothing)": {"Rh": -1.98, "Al": -0.34}}}, "values": {"migration barrier, eV": {"PBEsol": 2.49, "RPBE": 2.24, "optB86b-vdW": 2.37}, "vacancy's formation energy, eV": {"against pure Al": {"r²SCAN": 2.13, "PBEsol": 2.22, "RPBE": 1.89, "optB86b-vdW": 2.02}, "Rh-rich (where Al vacancies cost nothing)": {"r²SCAN": 0.0, "PBEsol": 0.05, "RPBE": 0.0, "optB86b-vdW": 0.0}, "Al-rich (where Rh vacancies cost nothing)": {"r²SCAN": 1.78, "PBEsol": 1.98, "RPBE": 1.59, "optB86b-vdW": 1.73}}, "activation energy with equilibrium vacancies, eV": {"Rh-rich (where Al vacancies cost nothing)": {"PBEsol": 2.49, "RPBE": 2.24, "optB86b-vdW": 2.37}, "Al-rich (where Rh vacancies cost nothing)": {"PBEsol": 4.03, "RPBE": 3.44, "optB86b-vdW": 3.65}}, "r²SCAN binding energy of a pair 5.16 Å apart, partly with the quicker settings, eV": -0.07, "the path's highest hop that moves the guest": {"in which": "the guest moves 2.2 Å", "its top over the lowest pair, eV": {"r²SCAN": 2.18, "PBEsol": 2.03, "RPBE": 1.94, "optB86b-vdW": 1.98}}, "directions": "That barrier is for travel in all three dimensions."}, "rates": {"about": "Each is log₁₀ of a rate in s⁻¹, as ν exp(−E/kT) with that functional's energy. ν is 6.6 THz, the frequency in a sine-shaped well of the limiting hop's r²SCAN height, length and mass. That leaves out the entropy and the number of equivalent hops, which can add two or more decades, and an error of 0.1 eV is 0.75 decades at 400 °C.", "one pair's passages over the highest saddle": {"100 °C": {"r²SCAN": -17.7, "PBEsol": -20.8, "RPBE": -17.4, "optB86b-vdW": -19.1}, "400 °C": {"r²SCAN": -4.1, "PBEsol": -5.8, "RPBE": -4.0, "optB86b-vdW": -4.9}, "800 °C": {"r²SCAN": 2.2, "PBEsol": 1.1, "RPBE": 2.3, "optB86b-vdW": 1.7}}}, "the lowest form, in r²SCAN": {"form": "The guest is on a site of Rh, 0.04 Å from its centre. Empty or shared site: Al (2.5 Å from the guest). An atom of Rh (2.6 Å from the guest) stands on a site of Al.", "guest's nearest atoms' distances, Å": {"Al": [2.52, 2.53, 2.53, 2.54, 2.55, 2.55], "Rh": [2.57, 2.98, 2.98, 2.98, 3.05, 3.05, 3.05]}, "guest's Bader charge, e": -1.78, "guest's Bader volume, Å³": 21.7, "guest's moment, μB": 0.0, "relaxation volume, Å³": -3.8, "atoms around the guest (x y z from it, Å)": "Al -1.46 1.46 1.45; Al -1.46 -1.45 -1.46; Al 1.45 1.46 -1.46; Al 1.50 -1.50 -1.40; Al 1.50 1.41 1.50; Al -1.41 -1.50 1.50; Rh 1.49 -1.49 1.49; Rh 0.03 2.98 0.03; Rh -2.98 -0.03 0.03; Rh 0.03 -0.03 -2.98; Rh -0.03 0.03 3.05; Rh 3.05 0.03 -0.02; Rh -0.03 -3.05 -0.02"}, "the highest saddle, in r²SCAN": {"on a hop in which": "an atom of Al moves 2.87 Å", "that atom's nearest atoms' distances, Å": {"Rh": [2.29, 2.3, 2.33, 2.34]}, "guest's nearest atoms' distances, Å": {"Rh": [2.61, 2.61, 2.62, 2.62, 2.66, 2.66, 2.71, 2.71], "Al": [2.87, 2.99, 3.04, 3.04, 3.05, 3.1]}, "guest's Bader charge, e": 0.13, "guest's Bader volume, Å³": 14.6, "guest's moment, μB": 1.93, "relaxation volume, Å³": 4.9, "atoms around the guest (x y z from it, Å)": "Rh 1.54 -1.41 1.56; Rh -1.54 -1.41 1.56; Rh -1.77 -1.29 -1.44; Rh 1.77 -1.28 -1.44; Rh -1.53 1.62 -1.45; Rh 1.53 1.62 -1.45; Rh -1.51 1.61 1.56; Rh 1.51 1.61 1.56; Al 0.00 0.02 -2.87; Al 0.00 0.08 2.99; Al -3.03 0.14 0.11; Al 3.03 0.14 0.11; Al 0.00 3.05 0.06; Al 0.01 -2.74 -1.45"}, "path": {"about": "Energies here are r²SCAN's with the quicker settings, over form A, which is the lowest with the final ones. These hops can be repeated without end, and each round advances the guest by 3.44 Å along [1 -1 -1] on average.", "forms": {"A": {"energy, eV": 0.0, "form": "The guest is on a site of Rh, 0.04 Å from its centre. Empty or shared site: Al (2.5 Å from the guest). An atom of Rh (2.6 Å from the guest) stands on a site of Al."}, "B": {"energy, eV": 0.04, "form": "The guest is on a site of Rh, 0.04 Å from its centre. Empty or shared site: Al (2.6 Å from the guest). An atom of Rh (2.6 Å from the guest) stands on a site of Al."}, "C": {"energy, eV": 0.21, "form": "The guest is on a site of Rh, 0.03 Å from its centre. Empty or shared site: Al (2.6 Å from the guest). An atom of Rh (2.6 Å from the guest) stands on a site of Al."}, "D": {"energy, eV": 1.7, "form": "The guest is on a site of Al, 0.39 Å from its centre. Empty or shared site: Rh (2.2 Å from the guest). An atom of Rh (3.5 Å from the guest) stands on a site of Al."}, "E": {"energy, eV": 0.25, "form": "The guest is on a site of Al, 0.02 Å from its centre. Empty site: Al (4.2 Å from the guest)."}, "F": {"energy, eV": 0.32, "form": "The guest is on a site of Al, 0.05 Å from its centre. Empty site: Al (2.9 Å from the guest)."}}, "hops": [{"from": "B", "to": "C", "in which": "an atom of Al moves 2.86 Å", "top, eV": 2.17}, {"from": "C", "to": "B", "in which": "an atom of Al moves 2.86 Å", "top, eV": 2.17}, {"from": "B", "to": "D", "in which": "the guest moves 2.2 Å", "top, eV": 2.17}, {"from": "D", "to": "E", "in which": "an atom of Rh moves 2.14 Å", "top, eV": 2.02}, {"from": "E", "to": "F", "in which": "an atom of Al moves 2.87 Å", "top, eV": 2.23}, {"from": "F", "to": "E", "in which": "an atom of Al moves 2.87 Å", "top, eV": 2.23}, {"from": "E", "to": "D", "in which": "an atom of Rh moves 2.14 Å", "top, eV": 2.02}, {"from": "D", "to": "B", "in which": "the guest moves 2.2 Å", "top, eV": 2.17}]}, "notes_on_the_results": {"doubts": ["A host atom's hop limits the path, and atoms can take wrong sites well under its top. Cycles with two host atoms on wrong sites weren't tried, so the barrier is an upper bound.", "The host's atoms are arranged otherwise in the lowest pair than round the lone vacancy. The other methods take r²SCAN's choice for each, which may itself make their binding energies differ."]}, "run_times": ["r²SCAN relaxation of the perfect supercell, in our DFT code (108 atoms): 87 s on 16 vCPUs (AMD EPYC).", "r²SCAN single points at the full cutoff, on the fine mesh with a search for lower electronic states, and on the coarse mesh, in our DFT code, 8 runs (107 to 108 atoms): 30 to 55 s each on one H100.", "single points in PBEsol, RPBE, optB86b-vdW, in our DFT code, 4 runs (107 to 108 atoms): 9 to 49 s each on one H100.", "relaxations of a reference crystal or molecule in each functional, in our DFT code, 8 runs (1 to 2 atoms): 5 to 16 s each on 8 vCPUs (AMD EPYC).", "a search for forms and paths with the learned potential PET-OMat-S 1.0, which only proposes structures (107 atoms): 707 s on 8 vCPUs (AMD EPYC).", "a stretch of the search for the lowest path, which is many r²SCAN relaxations and elastic bands, in our DFT code (107 atoms): 174 s on one H100.", "a search for single sites' forms with the learned potential PET-OMat-S 1.0, which only proposes structures, 2 runs (107 to 108 atoms): 69 to 154 s each on 4 vCPUs (AMD EPYC, Intel Xeon).", "r²SCAN relaxations of one site, in our DFT code, 2 runs (107 to 108 atoms): 57 to 175 s each on 8 vCPUs (AMD EPYC, AMD EPYC 9755)."]}